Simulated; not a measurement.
{"material": "amorphous SiO₂/largely crystalline HfO₂ with an oxide layer of 75% Nb and 25% Ta", "family": "dipole layers between amorphous silica and largely crystalline hafnia", "design": {"dopant": "Ta", "codopant": "Nb", "share": 75}, "added_cations_1e14_per_cm2": {"Nb": 5.44, "Ta": 1.81}, "method": "Learned potentials made this structure. NEP89 quenched the two films, and PET-MAD relaxed them, and then, with every mass set to 25 u, melted the middle of the stack at 5000 K, held it at 3200 K for 4.5 ps, cooled it to 1400 K in 9 ps and then to 100 K, and relaxed it. r²SCAN at 500 eV (PAW, Γ point, dipole correction) then relaxed it for up to 12 steps, towards 0.12 eV/Å. Atoms tagged 0 stayed where the potentials put them, and those tagged 2 moved as one body. The undoped stacks' and crystalline oxides' values were calculated beforehand in the DFT code, with the same PAW files. A threshold shift is the vacuum step of a blank, which is the same stack with a layer of HfO₂, less this stack's.", "check_against_measurements": "This method missed its check: for six elements, differences between mean shifts were 0.32 V off, where 0.25 was allowed and predicting no change gives 0.44. That supports a large change's direction, and not its size. The other quantities are unchecked. No measured shift was compared for Nb.", "limits": "There is no silicon channel, gate metal or fixed charge, and the layer was put at the interface by hand. The potentials have no explicit long-range electrostatics. PET-MAD's energies favour large dipoles more than r²SCAN's do, so it probably exaggerates differences between layers. The slab's free faces can set its gap. The melt's height is fixed by an assumed volume for each oxide, which the added thickness mostly repeats.", "note": "This is one small glass. Its step scatters from glass to glass by 0.6 to 1.2 V, depending on the layer, so only the mean of many is a prediction. A state's shares are as the DFT code divides it among the atoms, and another division would give other shares.", "zero_of_the_shifts": "The blank only adds HfO₂ to HfO₂, which should shift nothing, yet its vacuum step lies 0.26 ± 0.05 V from that of the stack with no layer, for an unknown cause. So the zero of these shifts is unsure by about that much, and those from the blank were mostly more negative than the measured ones.", "threshold_shift_of_all_cells_V": {"mean": -0.292, "standard_error": 0.065, "cells": 128, "mean_from_the_stack_with_no_layer": -0.027}, "r2SCAN": {"vacuum_step_hafnia_less_silica_eV": -0.842, "slab_gap_eV": 2.975, "highest_filled_state_shares": {"O": 0.96, "Si": 0.0, "Hf": 0.04, "Nb": 0.0, "Ta": 0.0}, "lowest_empty_state_shares": {"O": 0.3, "Si": 0.01, "Hf": 0.02, "Nb": 0.64, "Ta": 0.03}, "threshold_shift_V": -0.717, "largest_force_left_eV_per_angstrom": 0.08, "dopants": {"Nb": {"effective_coordination_number": 4.66, "oxygen_bond_angstrom": 1.915, "share_of_its_oxygens_on_Si": 0.3, "share_of_its_oxygens_on_Hf": 0.48}, "Ta": {"effective_coordination_number": 5.25, "oxygen_bond_angstrom": 1.945, "share_of_its_oxygens_on_Si": 0.27, "share_of_its_oxygens_on_Hf": 0.55}}, "Si_O_Si_bridges": 42, "oxygens_on_one_Si": 12, "O_O_bonds": 0}, "structure_from_the_learned_potentials": {"cell_angstrom": [10.5, 10.5, 30.0], "elements": "O O Si O O O O Si Si O O Si O O O Si O O Si Si Si O O Si O O O Si O O Si Si O O O O O Si Si O O O Si Si O O Si O O Si O O O O O O O O O Si O Si Si O O O O Si Si O O Si O Hf O Hf O Hf Hf O O Hf Hf O O O O Hf O O O O O O O Hf O Hf O Hf O Hf O O Hf O O Hf O O O Hf O Hf O O O O O Hf O O O Hf O O O O Hf Hf O Hf Hf Hf O O O Hf O O O O O Hf O Nb O O Nb Nb Nb Nb O O O O Ta O O O O O O O O Nb O O Ta O O O", "tags": "0111010001010011100100100000110011000100101011101110101000011010111101111122111211212222112221121111121221112222222211111211121212211212222112221111111111111111111111111111", "positions_angstrom": [[2.293, 9.936, 7.38], [6.784, 10.496, 10.914], [3.422, 6.744, 11.308], [2.722, 5.303, 11.051], [10.026, 10.475, 7.585], [8.23, 9.072, 12.637], [7.614, 9.796, 6.276], [3.198, 8.731, 6.786], [0.568, 2.601, 8.853], [5.666, 3.088, 15.268], [9.346, 1.275, 5.488], [3.628, 1.5, 11.268], [1.461, 1.271, 8.861], [9.196, 4.045, 5.62], [5.478, 4.056, 12.585], [6.319, 6.503, 10.025], [4.209, 1.764, 12.768], [6.15, 9.936, 8.432], [1.002, 10.329, 8.28], [7.044, 4.363, 12.223], [3.392, 6.002, 7.662], [3.493, 7.612, 7.939], [7.566, 4.826, 13.69], [0.441, 7.893, 5.986], [5.853, 1.203, 6.47], [0.282, 7.858, 7.627], [1.754, 5.787, 7.728], [6.083, 5.442, 6.928], [6.926, 7.922, 10.614], [4.398, 0.465, 10.302], [0.398, 6.431, 8.438], [9.341, 2.633, 6.409], [7.068, 5.346, 10.908], [3.673, 2.917, 10.501], [2.081, 8.043, 5.714], [0.166, 2.857, 7.311], [4.703, 9.292, 6.304], [2.952, 4.195, 9.888], [6.062, 10.117, 6.816], [10.09, 9.16, 5.404], [10.226, 4.15, 11.975], [6.029, 2.026, 8.931], [5.057, 9.008, 14.517], [9.2, 10.286, 6.18], [0.77, 9.462, 9.621], [1.465, 3.805, 9.416], [1.175, 1.415, 12.713], [9.614, 5.577, 7.842], [10.128, 1.57, 12.249], [0.582, 4.127, 13.353], [9.761, 2.566, 9.841], [6.267, 6.156, 8.37], [3.451, 7.07, 12.885], [4.55, 5.86, 6.461], [2.121, 0.941, 11.506], [10.116, 6.56, 5.474], [7.469, 5.895, 6.154], [5.995, 3.833, 6.931], [8.076, 2.392, 7.389], [5.884, 0.516, 9.639], [2.602, 7.959, 10.653], [9.087, 5.544, 6.265], [9.454, 2.818, 11.41], [3.85, 4.76, 8.632], [0.378, 8.459, 12.009], [1.301, 0.418, 13.977], [4.807, 6.628, 10.542], [1.018, 8.213, 10.568], [6.465, 2.39, 7.414], [7.884, 3.034, 11.738], [0.371, 6.811, 9.981], [6.845, 9.094, 11.778], [6.366, 1.166, 17.132], [7.892, 8.435, 19.729], [4.732, 0.492, 22.586], [8.224, 1.754, 24.165], [10.044, 9.11, 20.669], [1.295, 3.319, 20.358], [4.646, 3.152, 20.396], [6.47, 2.905, 24.594], [5.44, 1.288, 19.839], [8.226, 4.902, 20.399], [9.97, 4.34, 23.063], [2.924, 1.901, 20.204], [4.732, 5.742, 22.581], [9.977, 0.464, 24.539], [1.221, 0.498, 22.582], [4.726, 7.002, 24.162], [0.994, 7.41, 18.586], [4.792, 3.357, 18.296], [9.98, 8.155, 24.592], [8.228, 8.47, 22.779], [4.729, 8.469, 22.774], [1.973, 6.49, 16.461], [7.959, 3.369, 19.18], [4.725, 1.754, 24.165], [6.393, 8.95, 20.97], [4.787, 7.784, 20.501], [9.598, 9.171, 17.769], [7.277, 1.593, 18.943], [8.733, 6.643, 19.727], [1.222, 1.755, 24.164], [9.394, 9.014, 15.298], [1.221, 3.222, 22.772], [1.223, 7.005, 24.159], [4.45, 8.843, 18.747], [6.294, 4.274, 20.954], [10.152, 0.159, 19.113], [6.481, 0.464, 24.537], [4.724, 3.216, 22.77], [2.974, 5.712, 24.524], [9.977, 9.592, 23.066], [8.22, 5.748, 22.582], [2.973, 4.335, 23.06], [8.222, 3.221, 22.774], [1.216, 5.745, 22.579], [0.771, 1.67, 16.295], [3.089, 4.257, 20.974], [9.617, 6.353, 16.341], [8.054, 10.016, 16.435], [6.167, 6.99, 19.3], [2.974, 8.152, 24.59], [2.904, 6.841, 20.114], [3.599, 0.173, 19.396], [9.148, 6.66, 13.818], [6.475, 5.712, 24.538], [10.058, 4.294, 20.946], [6.474, 8.154, 24.596], [0.329, 7.936, 16.6], [6.48, 9.588, 23.068], [8.232, 0.497, 22.584], [1.407, 8.345, 20.374], [5.609, 7.6, 17.291], [6.473, 4.339, 23.065], [1.72, 4.413, 18.691], [9.972, 2.906, 24.592], [2.974, 0.463, 24.533], [8.226, 7.002, 24.166], [2.973, 2.904, 24.59], [3.92, 10.164, 14.76], [8.378, 3.811, 16.427], [1.226, 8.472, 22.768], [9.971, 5.714, 24.534], [2.977, 9.588, 23.065], [3.579, 4.898, 14.584], [9.555, 2.331, 15.923], [1.093, 7.889, 14.571], [10.117, 3.681, 14.588], [8.26, 5.436, 15.426], [4.358, 3.321, 13.934], [2.324, 0.456, 15.61], [2.458, 6.064, 18.331], [3.364, 2.269, 15.475], [4.325, 7.683, 15.265], [8.226, 0.101, 19.809], [6.298, 9.185, 15.584], [2.606, 6.612, 14.531], [4.206, 6.153, 17.763], [6.848, 6.326, 16.23], [5.652, 8.96, 12.958], [3.187, 9.279, 20.97], [1.711, 2.927, 13.185], [7.113, 8.897, 17.918], [1.286, 5.511, 13.664], [8.902, 1.151, 17.58], [9.739, 8.286, 13.515], [3.588, 0.833, 17.455], [8.569, 1.087, 15.062], [4.824, 2.23, 16.826], [0.196, 1.945, 19.581], [1.605, 9.991, 19.228], [1.717, 9.542, 16.528]]}, "structure_after_r2SCAN": {"cell_angstrom": [10.5, 10.5, 30.0], "elements": "O O Si O O O O Si Si O O Si O O O Si O O Si Si Si O O Si O O O Si O O Si Si O O O O O Si Si O O O Si Si O O Si O O Si O O O O O O O O O Si O Si Si O O O O Si Si O O Si O Hf O Hf O Hf Hf O O Hf Hf O O O O Hf O O O O O O O Hf O Hf O Hf O Hf O O Hf O O Hf O O O Hf O Hf O O O O O Hf O O O Hf O O O O Hf Hf O Hf Hf Hf O O O Hf O O O O O Hf O Nb O O Nb Nb Nb Nb O O O O Ta O O O O O O O O Nb O O Ta O O O", "tags": "0111010001010011100100100000110011000100101011101110101000011010111101111122111211212222112221121111121221112222222211111211121212211212222112221111111111111111111111111111", "positions_angstrom": [[2.293, 9.936, 7.38], [6.87, 10.511, 10.868], [3.489, 6.737, 11.233], [2.794, 5.282, 11.032], [10.026, 10.475, 7.585], [8.339, 9.0, 12.527], [7.614, 9.796, 6.276], [3.198, 8.731, 6.786], [0.568, 2.601, 8.853], [5.822, 3.024, 15.052], [9.346, 1.275, 5.488], [3.645, 1.44, 11.177], [1.461, 1.271, 8.861], [9.196, 4.045, 5.62], [5.533, 4.023, 12.414], [6.396, 6.498, 9.992], [4.277, 1.705, 12.648], [6.15, 9.936, 8.432], [1.002, 10.329, 8.28], [7.102, 4.322, 12.107], [3.392, 6.002, 7.662], [3.493, 7.612, 7.939], [7.64, 4.77, 13.56], [0.441, 7.893, 5.986], [5.853, 1.203, 6.47], [0.282, 7.858, 7.627], [1.754, 5.787, 7.728], [6.083, 5.442, 6.928], [7.018, 7.926, 10.504], [4.433, 0.396, 10.247], [0.398, 6.431, 8.438], [9.341, 2.633, 6.409], [7.18, 5.339, 10.829], [3.66, 2.857, 10.416], [2.081, 8.043, 5.714], [0.166, 2.857, 7.311], [4.703, 9.292, 6.304], [2.955, 4.17, 9.868], [6.062, 10.117, 6.816], [10.09, 9.16, 5.404], [10.269, 4.102, 11.864], [6.029, 2.026, 8.931], [5.16, 8.953, 14.357], [9.2, 10.286, 6.18], [0.776, 9.453, 9.605], [1.449, 3.811, 9.425], [1.221, 1.355, 12.62], [9.614, 5.577, 7.842], [10.17, 1.52, 12.175], [0.669, 4.107, 13.211], [9.741, 2.514, 9.783], [6.267, 6.156, 8.37], [3.524, 7.142, 12.783], [4.55, 5.86, 6.461], [2.155, 0.858, 11.417], [10.116, 6.56, 5.474], [7.469, 5.895, 6.154], [5.995, 3.833, 6.931], [8.076, 2.392, 7.389], [5.925, 0.514, 9.627], [2.664, 7.904, 10.502], [9.087, 5.544, 6.265], [9.478, 2.765, 11.352], [3.85, 4.76, 8.632], [0.554, 8.486, 11.985], [1.385, 0.362, 13.873], [4.9, 6.608, 10.537], [1.088, 8.197, 10.516], [6.465, 2.39, 7.414], [7.91, 2.969, 11.656], [0.37, 6.807, 9.982], [6.954, 9.08, 11.679], [6.598, 1.075, 16.894], [8.195, 8.362, 19.433], [5.045, 0.41, 22.299], [8.537, 1.671, 23.878], [10.327, 9.047, 20.445], [1.584, 3.205, 20.106], [4.935, 3.06, 20.162], [6.783, 2.822, 24.307], [5.701, 1.196, 19.569], [8.53, 4.816, 20.132], [10.283, 4.257, 22.776], [3.206, 1.806, 19.996], [5.044, 5.659, 22.294], [10.29, 0.381, 24.252], [1.533, 0.415, 22.295], [5.039, 6.919, 23.876], [1.231, 7.292, 18.422], [5.037, 3.286, 18.057], [10.292, 8.072, 24.305], [8.54, 8.387, 22.492], [5.042, 8.386, 22.487], [2.163, 6.424, 16.308], [8.297, 3.255, 18.943], [5.038, 1.672, 23.878], [6.685, 8.864, 20.686], [5.088, 7.686, 20.256], [9.742, 9.026, 17.65], [7.55, 1.511, 18.721], [9.014, 6.564, 19.468], [1.534, 1.672, 23.877], [9.52, 8.898, 15.173], [1.534, 3.139, 22.486], [1.536, 6.922, 23.872], [4.69, 8.75, 18.488], [6.598, 4.171, 20.674], [10.428, 0.07, 18.88], [6.793, 0.381, 24.25], [5.036, 3.133, 22.484], [3.286, 5.63, 24.238], [10.29, 9.509, 22.779], [8.532, 5.665, 22.295], [3.285, 4.252, 22.773], [8.534, 3.138, 22.488], [1.528, 5.662, 22.292], [0.965, 1.668, 16.14], [3.391, 4.183, 20.684], [9.812, 6.217, 16.181], [8.182, 9.955, 16.228], [6.426, 6.896, 19.032], [3.287, 8.069, 24.304], [3.183, 6.77, 19.897], [3.87, 0.079, 19.174], [9.302, 6.538, 13.647], [6.787, 5.63, 24.251], [10.362, 4.204, 20.67], [6.787, 8.071, 24.309], [0.479, 7.808, 16.484], [6.792, 9.505, 22.781], [8.545, 0.414, 22.297], [1.688, 8.264, 20.153], [5.799, 7.533, 17.05], [6.785, 4.256, 22.778], [1.976, 4.29, 18.434], [10.284, 2.823, 24.305], [3.287, 0.38, 24.246], [8.538, 6.919, 23.88], [3.286, 2.821, 24.303], [4.027, 10.106, 14.594], [8.493, 3.68, 16.27], [1.539, 8.389, 22.482], [10.283, 5.631, 24.248], [3.29, 9.505, 22.778], [3.692, 4.856, 14.417], [9.716, 2.255, 15.748], [1.186, 7.799, 14.463], [10.21, 3.699, 14.461], [8.446, 5.307, 15.257], [4.453, 3.264, 13.791], [2.457, 0.411, 15.483], [2.716, 5.954, 18.153], [3.523, 2.224, 15.314], [4.471, 7.625, 15.122], [8.499, 0.034, 19.58], [6.435, 9.135, 15.378], [2.717, 6.556, 14.405], [4.436, 6.047, 17.542], [7.061, 6.256, 16.017], [5.742, 8.914, 12.808], [3.496, 9.196, 20.712], [1.764, 2.874, 13.048], [7.288, 8.843, 17.687], [1.41, 5.474, 13.494], [9.13, 1.036, 17.35], [9.845, 8.194, 13.408], [3.788, 0.743, 17.233], [8.772, 1.02, 14.842], [5.042, 2.136, 16.618], [0.488, 1.862, 19.284], [1.873, 9.9, 19.008], [1.805, 9.499, 16.372]]}, "run_times": ["melt and quench of 2 cells with the learned potential PET-MAD, 64 runs (172 atoms): 2,526 to 6,703 s each on 4 vCPUs (AMD EPYC, Intel Xeon).", "r²SCAN relaxation, 128 runs (172 atoms): 105 to 1,336 s each on 16 vCPUs (AMD EPYC, Intel Xeon).", "HSE06 single point, 4 runs (172 atoms): 536 to 884 s each on 16 vCPUs (AMD EPYC)."]}